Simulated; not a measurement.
{"formula": "RbGa3Cl8", "space_group": "C2/m", "property": "band gap", "method": {"name": "HSE06, without phonons or spin–orbit coupling, but for the values that name the coupling", "program": "dft"}, "notes": ["HSE06's band edges were sought on its k-mesh, at points where the ground state's bands lie at or near their edges, and where its own levels pointed to a narrower gap. So a place that symmetry doesn't fix is usually taken from those bands, and is only rough.", "Coordinates of k are in the reciprocal axes of the conventional cell."], "caution": "The crystal's structure or ground state is in some doubt; see the notes after the results.", "values": {"band_gap_eV": 5.07, "gap_type": "indirect", "valence_top_at": "zone-boundary point k = (0.5, 0.5, 0)", "conduction_bottom_at": "near k = (0.33, 0, 0)", "least_direct_gap_eV": 5.19, "least_direct_gap_at": "near k = (0.33, 0, 0)", "band_gap_with_spin_orbit_eV": 5.06}, "structure": {"cell": {"a": 9.902, "b": 7.125, "c": 10.169, "beta": 93.58}, "sites": [["Rb", "2a", 0, 0, 0], ["Ga", "2c", 0, 0, 0.5], ["Ga", "4i", 0.4324, 0, 0.7371], ["Cl", "4i", 0.3082, 0, 0.5532], ["Cl", "4i", 0.3288, 0, 0.9205], ["Cl", "8j", 0.0624, 0.2509, 0.7392]], "relaxed_in": "r²SCAN+rVV10", "starting_structure": "a calculated one from the Alexandria database"}, "ground_state": {"method": "r²SCAN+rVV10", "program": "dft", "energy_above_hull_meV_per_atom": 44, "band_gap_eV": 4.33, "magnetic_order": "none"}, "notes_on_the_results": {"notes": ["The gap with spin–orbit coupling is HSE06's, less the 0.01 eV that the coupling takes from the gap in r²SCAN on this structure.", "The remaining notes are on the crystal's structure and ground state.", "The crystal's relaxation moved far from the starting structure."], "on_the_method": {"known_error": "In our tests on ten ionic halides to which it gave 4 to 6 eV, HSE06 was 1.1 to 2.6 eV narrower than the measured band gap."}}, "run_times": {"this_property": ["HSE06 single point with band energies (12 atoms, 18 k-points, bands at 7 k-points): 29 s on 16 vCPUs (Intel Xeon).", "r²SCAN single point, 2 runs (12 atoms): 13 s (30 k-points) and 23 s (108 k-points) on 4 vCPUs (Intel Xeon).", "r²SCAN single point with band energies (12 atoms, 30 k-points, bands at 73 k-points): 19 s on 16 vCPUs (Intel Xeon).", "r²SCAN single point with band energies (12 atoms, 30 k-points, bands at 41 k-points): 33 s on 4 vCPUs (Intel Xeon).", "r²SCAN+SOC single point with band energies (12 atoms, 30 k-points, with a search for the band edges over many further k-points): 12 s on 16 vCPUs (AMD EPYC).", "Together these used 21 vCPU-minutes.", "Of these, the runs added for a study of the band edges with spin–orbit coupling (methods run: r²SCAN, r²SCAN+SOC) used 13 vCPU-minutes.", "A calculation may also rest on runs that weren't added for it."]}}